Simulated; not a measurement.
{"formula": "Ba3CaPd", "space_group": "Pm-3m", "property": "relaxed structure and formation energy", "method": {"name": "r²SCAN", "program": "dft", "known_error": "On alloys and other crystals with few anions or none in our tests, it missed measured formation enthalpies by 0.05 eV per atom and volumes by 1.5% on average. Its competing phases and elements may have used any of our builds. Put on one zero, their energies agreed within 0.13 meV per atom in nine of ten, but about one magnetic run in fifty ended in another state."}, "notes": ["A learned potential took the relaxation's first steps, and DFT finished it. No distortion of lower symmetry was looked for, except any that an order of spins or orbitals brings, so the crystal may be unstable against one.", "The hull is built from a list of measured and predicted phases of these elements, in the same method. Most of those were relaxed by a learned potential and then loosely by DFT, which in a few left the potential's cell as it was.", "In our tests the cohesive energies of 22 transition metals missed by 0.4 eV per atom on average, and a compound carries its elements' errors in proportion.", "The states at the Fermi level are averaged over about 0.1 eV.", "The formation energy is relative to bcc Ba, fcc Ca and fcc Pd (ferromagnetic in r²SCAN, unlike the real metal; the moments lower that metal by about 10 meV per Pd atom).", "Our list of phases has no other structure of this formula, so none was compared."], "structure": {"cell": {"a": 6.328}, "sites": [["Ba", "3c", 0, 0.5, 0.5], ["Ca", "1a", 0, 0, 0], ["Pd", "1b", 0.5, 0.5, 0.5]], "relaxed_in": "r²SCAN", "before_relaxation": {"source": "a calculated one from the Alexandria database", "space_group": "Pm-3m", "cell": {"a": 6.34}, "sites": [["Ba", "3c", 0, 0.5, 0.5], ["Ca", "1a", 0, 0, 0], ["Pd", "1b", 0.5, 0.5, 0.5]]}}, "values": {"formation_energy_eV_per_atom": -0.249, "energy_above_hull_meV_per_atom": 58, "cohesive_energy_eV_per_atom": 2.71, "band_gap_eV": 0.0, "states_at_fermi_level_per_eV_per_atom": 0.68, "unenhanced_sommerfeld_coefficient_mJ_per_K2_per_mol_of_atoms": 1.6, "density_g_per_cm3": 3.66, "volume_Å3_per_atom": 50.68, "magnetic_order": "none", "dimensions_of_bonding": 3, "is_polar": false, "nearest_neighbours_Å": {"Ba–Pd": 3.16, "Ba–Ca": 4.47}, "neighbours": {"Ba": "2 Pd at 3.16 Å (180° apart), 8 Ba at 4.47 Å and 4 Ca at 4.47 Å", "Ca": "12 Ba at 4.47 Å [cuboctahedron]", "Pd": "6 Ba at 3.16 Å [octahedron]"}, "energy_above_that_mixture_meV_per_atom": 58}, "notes_on_the_results": {"notes": ["No lower state came from starting with parallel or opposed spins."]}, "run_times": {"relaxation_and_ground_state": ["The learned potential PET-MAD, first guess at the structure, which DFT may not use (5 atoms): 11 s on 4 vCPUs (Intel Xeon).", "r²SCAN single point, 6 runs: from 6 s (5 atoms, 128 k-points, light settings) to 28 s (10 atoms, 64 k-points, spin-polarised, light settings) on 4 vCPUs (AMD EPYC), summing to 76 s.", "r²SCAN relaxation, 2 runs (5 atoms): 10 s (500 k-points, 2 steps) and 12 s (256 k-points, 4 steps) on 4 vCPUs (AMD EPYC).", "r²SCAN single point with band energies (5 atoms, 256 k-points, bands at 44 k-points): 12 s on 4 vCPUs (AMD EPYC).", "Together these used 8.1 vCPU-minutes."]}}